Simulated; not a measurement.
{"material": "amorphous Ge₁₇Ag₁₀S₇₃", "nominal_atomic_percent": {"Ag": 10.0, "Ge": 17.0, "S": 73.0}, "how_its_cells_were_made": "The learned potential PET-MAD-S 1.6 cooled 6 melts of about 100 atoms (starting temperature 1100 to 1600 K) at 12 to 17 K/ps, under 1 GPa and with its pressure corrected to DFT's, to 45% of their starting temperature, and then to 300 K in a few ps. VASP, in r²SCAN+rVV10 without spin, then relaxed each glass's atoms and volume at 0 K. The melts were cooled under a load, which was chosen to bring six trial glasses near their measured densities. So fast a quench leaves more disorder than a real glass has, and the composition may really crystallise or unmix.", "cells": 6, "density": {"method": "The volume that VASP's r²SCAN+rVV10 gave after the learned potential's quench.", "known_error": "It was about 4% under the measured density in 32 chalcogenide glasses and films.", "g_per_cm3": 3.16}, "thermal_conductivity": {"method": "Calculated by the harmonic theory of Allen and Feldman, in r²SCAN+rVV10 without spin, by our plane-wave PAW DFT code. That relaxed each cell's atoms again at its volume, to 0.003 eV/Å, and found its force constants by perturbation theory, at 420 eV and Γ. They were interpolated to 4×4×4 wavevectors. The long-ranged forces of the Born charges are left out in every cell, and the levels there are smeared by 0.05 eV. A mode's diffusivity sums its couplings to the others by the heat flux, and we gave that sum's delta function a Gaussian's standard deviation of 0.57 to 0.6 meV, which is four spacings of the lower half of the modes. The modes have Bose–Einstein statistics, and the structure is frozen at every temperature. Anharmonicity, the long free paths of sound waves, any electrons' heat and a film's interfaces are left out.", "known_error": "It usually reads low, and it failed its check on changes. For about 35 chalcogenide glasses and films at room temperature, it gave a median of about 0.75 of the measured value, and 0.6 to 1.15 for eight in ten. Most bulk selenides read about 0.7, as did Ge₂Sb₂Te₅, the best-measured film, while one laboratory's films and two Te-rich glasses mostly read high. It followed the changes among bulk Ge–Ga–Se glasses, but among like tellurides it did worse than assuming none. Other temperatures are unchecked, and many such glasses soften or crystallise below 600 K.", "numerical_tests": "In tests on about ten chalcogenide cells, another k-point moved the value at 300 K by up to 4%, and the recommended 500 eV by about 1% at most. Leaving out the Born charges' forces lowered it by 2 to 6%. VASP's force constants, with our own sum, gave 7% more in one cell. Twice the atoms moved GeSe₂'s by −1 ± 3%.", "at_300_k_w_per_m_k": 0.197, "its_standard_error_over_the_cells": 0.004, "by_cell_at_300_k_w_per_m_k": {"1": 0.211, "2": 0.197, "3": 0.192, "4": 0.208, "5": 0.19, "6": 0.187}, "thermal_diffusivity_at_300_k_mm2_per_s": 0.131, "by_temperature_w_per_m_k": {"100 K": 0.167, "150 K": 0.183, "200 K": 0.191, "250 K": 0.195, "300 K": 0.197, "400 K": 0.2, "500 K": 0.201, "600 K": 0.202}, "notes_on_the_results": {"cautions": ["Cell 1: Its response to a field was very uneven, or off by over 10% by the program's estimate, so it was run again without the field."]}}, "minimum_thermal_conductivity": {"method": "Cahill and Pohl's formula, for comparison, with the speeds of sound from Voigt's averages of VASP's r²SCAN+rVV10 elastic constants. For those a learned potential proposed how the ions follow a strain.", "known_error": "It reads high. For about 35 chalcogenides, the value at 300 K was a median 1.3 times the measured one, and 1.1 to 2.1 for eight in ten. Such cells' Young's moduli average about 14% under the measured ones, so the speeds are probably a little low.", "longitudinal_and_transverse_speeds_km_per_s": [3.0, 1.61], "at_300_k_w_per_m_k": 0.4, "at_high_temperature_w_per_m_k": 0.41}, "thermodynamics": {"method": "Our harmonic sums over the same r²SCAN+rVV10 modes of our DFT code, at constant volume.", "known_error": "They weren't checked against measurements. They leave out anharmonicity, expansion, the glass transition and the configurational entropy.", "heat_capacity_j_per_g_k": {"100 K": 0.289, "150 K": 0.371, "200 K": 0.423, "250 K": 0.456, "300 K": 0.477, "400 K": 0.5, "500 K": 0.512, "600 K": 0.519}, "vibrational_entropy_at_300_k_j_per_k_and_mole_of_atoms": 32.9, "zero_point_energy_mev_per_atom": 40.2}, "vibrations": {"method": "Our sums over the same harmonic r²SCAN+rVV10 modes and Allen–Feldman diffusivities of our DFT code, with the cells pooled. A participation ratio is 1 where all atoms share a mode's energy equally.", "known_error": "They weren't checked against measurements. In four cells of various glasses, VASP's wavenumbers agreed within about 5 cm⁻¹ (root mean square). So small a cell describes the lowest band poorly, and overstates a localised mode's participation ratio.", "columns": ["per cent of the modes", "their mean diffusivity in mm²/s", "per cent of the conductivity at 300 K", "their mean participation ratio at Γ"], "by_wavenumber_per_cm": {"0 to 50": [11.0, 0.317, 29.9, 0.24], "50 to 100": [17.0, 0.238, 34.3, 0.41], "100 to 150": [15.0, 0.156, 19.6, 0.38], "150 to 200": [11.8, 0.094, 8.9, 0.29], "200 to 250": [8.2, 0.04, 2.6, 0.15], "250 to 300": [4.1, 0.014, 0.4, 0.05], "300 to 350": [8.5, 0.025, 1.5, 0.1], "350 to 400": [10.0, 0.03, 2.0, 0.13], "400 to 450": [7.1, 0.014, 0.6, 0.07], "450 to 500": [5.8, 0.004, 0.1, 0.04], "500 to 550": [1.2, 0.002, 0.0, 0.03], "550 to 600": [0.4, 0.0, 0.0, 0.02]}}, "run_times": ["r²SCAN+rVV10 relaxation, perturbation theory with a field and Allen–Feldman sums in our DFT code (100 atoms): 769 s on 16 vCPUs (AMD EPYC).", "r²SCAN+rVV10 relaxation, perturbation theory and Allen–Feldman sums in our DFT code, 6 runs (100 atoms): 666 to 810 s each on 16 vCPUs (AMD EPYC)."]}